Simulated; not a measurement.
{"formula": "MnGe5Cl12", "space_group": "C2/m", "property": "electric field gradients and quadrupole couplings", "method": {"name": "r²SCAN+U+rVV10 (U = 1.7 eV on Mn)", "program": "dft", "known_error": "In our tests on 74 crystals, none a known magnet or with a U, 83 quadrupole couplings lay typically 10% from the measured ones, but small ones can be far off, and in four salts with nearly degenerate d orbitals Fe's Mössbauer splittings were mostly 1.6 to 3 times too large."}, "notes": ["The gradients are for atoms at rest. Vzz is the tensor's principal value of largest size. A coupling is the size of eQVzz/h, for the isotope's tabulated quadrupole moment Q (Stone, IAEA, INDC(NDS)-0833, 2021). A site's number counts its element's sites in the structure's order.", "The gradients are those of the magnetic state, whose order, uneven filling of the orbitals or slight distortion can give a site a gradient or an asymmetry that the structure's symmetry forbids. Where it makes a site's atoms differ, the largest is given. An NQR line leaves out the hyperfine field of that order, which would split it.", "The remaining notes are on the crystal's structure and ground state.", "In our tests on five chlorides and bromides, the gap in r²SCAN with a U was up to 1.5 eV too narrow.", "r²SCAN+U+rVV10 can choose the wrong magnetic order, or give one to a crystal that really has none."], "caution": "The crystal's structure or ground state is in some doubt; see the notes after the results.", "structure": {"cell": {"a": 6.66, "b": 11.536, "c": 11.896, "beta": 100.75}, "sites": [["Mn", "2a", 0, 0, 0], ["Ge", "2d", 0, 0.5, 0.5], ["Ge", "4g", 0, 0.3333, 0], ["Ge", "4h", 0, 0.1668, 0.5], ["Cl", "4i", 0.124, 0, 0.3733], ["Cl", "4i", 0.2781, 0, 0.8785], ["Cl", "8j", 0.1998, 0.1595, 0.1215], ["Cl", "8j", 0.1243, 0.3336, 0.372]], "relaxed_in": "r²SCAN+U+rVV10 (U = 1.7 eV on Mn)", "starting_structure": "a calculated one from the Alexandria database"}, "values": {"sites": {"Mn": {"Vzz_1e21_V_per_m2": 0.79, "asymmetry": 0.06, "isotope": "55Mn", "quadrupole_coupling_size_MHz": 6.34, "highest_NQR_line_MHz": 1.9}, "Ge1": {"Vzz_1e21_V_per_m2": 1.19, "asymmetry": 0.08, "isotope": "73Ge", "quadrupole_coupling_size_MHz": 5.66, "highest_NQR_line_MHz": 0.943}, "Ge2": {"Vzz_1e21_V_per_m2": 1.65, "asymmetry": 0.01, "isotope": "73Ge", "quadrupole_coupling_size_MHz": 7.84, "highest_NQR_line_MHz": 1.31}, "Ge3": {"Vzz_1e21_V_per_m2": 1.2, "asymmetry": 0.04, "isotope": "73Ge", "quadrupole_coupling_size_MHz": 5.67, "highest_NQR_line_MHz": 0.944}, "Cl1": {"Vzz_1e21_V_per_m2": -0.9, "asymmetry": 0.14, "Vzz_axis": "at 55° to its shortest bond (to Ge)", "isotope": "35Cl", "quadrupole_coupling_size_MHz": 1.77, "highest_NQR_line_MHz": 0.89}, "Cl2": {"Vzz_1e21_V_per_m2": -3.07, "asymmetry": 0.26, "Vzz_axis": "at 37° to its shortest bond (to Mn)", "isotope": "35Cl", "quadrupole_coupling_size_MHz": 6.07, "highest_NQR_line_MHz": 3.07}, "Cl3": {"Vzz_1e21_V_per_m2": -3.09, "asymmetry": 0.25, "Vzz_axis": "at 36° to its shortest bond (to Mn)", "isotope": "35Cl", "quadrupole_coupling_size_MHz": 6.1, "highest_NQR_line_MHz": 3.08}, "Cl4": {"Vzz_1e21_V_per_m2": -0.62, "asymmetry": 0.19, "Vzz_axis": "at 54° to its shortest bond (to Ge)", "isotope": "35Cl", "quadrupole_coupling_size_MHz": 1.23, "highest_NQR_line_MHz": 0.619}}}, "ground_state": {"method": "r²SCAN+U+rVV10", "program": "dft", "energy_above_hull_meV_per_atom": 78, "magnetic_order": "ferromagnetic", "kind_of_order_is_decided_in_this_method": false}, "notes_on_the_results": {"notes": ["By Löwdin's projections, Cl1's p orbital along the axis of Vzz holds 1.80 electrons, and the two across it 1.76 each on average; Cl2's p orbital along the axis of Vzz holds 1.87 electrons, and the two across it 1.78 each on average; Cl3's p orbital along the axis of Vzz holds 1.87 electrons, and the two across it 1.78 each on average. These counts move charge from anions to cations, so they compare only between sites with like neighbours, and to about 0.03 electron. In our tests an imbalance of under 0.2 electron followed the gradient poorly.", "The remaining notes are on the crystal's structure and ground state.", "The magnetic order is undecided, since the lowest states are too close to rank with confidence."]}, "run_times": {"this_property": ["r²SCAN+U+rVV10 single point with electric field gradients (18 atoms, 96 k-points, spin-polarised): 70 s on 16 vCPUs (Intel Xeon).", "r²SCAN+U+rVV10 single point (18 atoms, 96 k-points, spin-polarised): 93 s on 16 vCPUs (Intel Xeon).", "Together these used 43 vCPU-minutes."]}}